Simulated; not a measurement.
{"formula": "Rb4Ce3USe8", "space_group": "R-3m", "property": "orbital make-up of the electronic states", "method": {"name": "r²SCAN+rVV10, with Löwdin's projections of the states", "program": "our DFT code", "known_error": "In our tests on 61 crystals, our DFT code and VASP agreed within 0.05 eV on a centre and 1 point on a share nine times in ten, but another choice of orbitals often changes a share by 10 to 60% of itself, and typically moves a centre by 0.1 eV, or by 0.3 for an early metal's d and 0.7 for a metal's p."}, "notes": ["Our DFT code projects the states on free atoms' orbitals, made orthogonal by Löwdin's method, and our own script averages over energy, so counts and shares are approximate.", "A shell's centre is the mean energy of the middle 80% of its filled states, over all its element's atoms, and its marks are the means around their 10% and 90% points. Its count includes its share of the bonds, so a formally empty shell has one too.", "Energies are from the valence-band top, and states are counted down to −12 eV, or −17 for Rb 4p, Ce 5d, U 6d and Se 4p. A shell may have gaps between its marks, so its centre is a mean and needn't be a level. Weight in a distant band can pull a mark far out, and the centre too.", "In reality the 5f states of U are much changed by spin–orbit coupling and by correlation, which are left out, so their figures are only a rough guide.", "The shares of the highest filled and the lowest empty state are means over any states that are degenerate with them. Those within 0.3 eV can differ, since a flatter band nearby can outweigh that state.", "The rest of the states lies in shells that aren't named, such as most elements' outer s, or in no orbital, as between the atoms. Most metals' empty p shells aren't projected on, so their neighbours' counts and shares take in part of that weight.", "The d shells of Ce and U are wide enough to take in part of the neighbours' states, so their weight in the filled states can be too high.", "These states are calculated without spin–orbit coupling, which would split Ce 4f, Rb 4p and Se 4p.", "The remaining notes are on the crystal's structure and ground state.", "r²SCAN leaves the 4f electron of trivalent Ce at the Fermi level, which can make an insulator a metal. A partly filled 4f shell has several states in r²SCAN, and a calculation can end in one that is up to 0.1 eV per atom above the lowest.", "A partly filled 5f shell has several states in r²SCAN, and a calculation can end in one that is up to 0.1 eV per atom above the lowest, with another gap and another ranking of the magnetic orders.", "The ground state's moments on uranium are the spins alone, without the orbital moments that spin–orbit coupling brings. The real moments on uranium, and their order, may be quite different, or they may vanish.", "r²SCAN puts the filled 5f levels of uranium too high and the empty ones too low, so the real gap may be much wider than r²SCAN's.", "r²SCAN+rVV10 can choose the wrong magnetic order, or give one to a crystal that really has none."], "caution": "The crystal's structure or ground state is in some doubt; see the notes after the results.", "values": {"filled_shells": {"Rb 4p": {"electrons_per_atom": 6.0, "centre_eV": -12.14, "lower_mark_eV": -12.6, "upper_mark_eV": -12.0}, "Ce 5d": {"electrons_per_atom": 1.7, "centre_eV": null, "lower_mark_eV": null, "upper_mark_eV": -2.8}, "Ce 4f": {"electrons_per_atom": 1.2, "centre_eV": -0.68, "lower_mark_eV": -2.5, "upper_mark_eV": -0.4}, "U 6d": {"electrons_per_atom": 1.9, "centre_eV": null, "lower_mark_eV": null, "upper_mark_eV": -2.9}, "U 5f": {"electrons_per_atom": 3.2, "centre_eV": -0.13, "lower_mark_eV": -1.8, "upper_mark_eV": 0.0}, "Se 4p": {"electrons_per_atom": 4.8, "centre_eV": -3.12, "lower_mark_eV": -4.0, "upper_mark_eV": -2.4}}, "shares_within_0.3_eV_of_the_valence_band_top_percent": {"U 5f": 93, "Se 4p": 2, "Ce 5d": 2, "Ce 4f": 2, "the rest": 1}, "shares_within_0.3_eV_of_the_conduction_band_bottom_percent": {"Ce 4f": 86, "Ce 5d": 7, "U 6d": 2, "Se 4p": 2, "U 5f": 1, "the rest": 3}, "shares_of_the_highest_filled_state_percent": {"U 5f": 88, "Ce 4f": 8, "Se 4p": 4}, "shares_of_the_lowest_empty_state_percent": {"Ce 5d": 50, "U 6d": 26, "Se 4p": 7, "the rest": 17}, "other_spins_edge_below_the_valence_band_top_eV": 2.08, "other_spins_edge_above_the_conduction_band_bottom_eV": 0.25, "top_and_bottom_have_opposite_spins": false}, "structure": {"cell": {"a": 8.764, "c": 23.647}, "sites": [["Rb", "3a", 0, 0, 0], ["Rb", "9e", 0.5, 0, 0], ["Ce", "9d", 0.5, 0, 0.5], ["U", "3b", 0, 0, 0.5], ["Se", "6c", 0, 0, 0.2345], ["Se", "18h", 0.1655, 0.8345, 0.5676]], "relaxed_in": "r²SCAN+rVV10", "starting_structure": "a calculated one from the Alexandria database"}, "ground_state": {"method": "r²SCAN+rVV10", "program": "our DFT code", "energy_above_hull_meV_per_atom": 0, "magnetic_order": "ferromagnetic", "kind_of_order_is_decided_in_this_method": false}, "notes_on_the_results": {"notes": ["Part of Ce 5d lies far down, among the s bands, which pull its lower mark down to −11.9 eV, and can pull its centre too, which comes out at −4.13 eV, so neither is given as a value.", "Part of U 6d lies far down, among the s bands, which pull its lower mark down to −13.2 eV, and can pull its centre too, which comes out at −4.60 eV, so neither is given as a value.", "The highest energy at which Rb 4p holds most of the states is −11.76 eV, and the next band begins 7.00 eV above that.", "The remaining notes are on the crystal's structure and ground state.", "The magnetic order is undecided, since the lowest states are too close to rank with confidence.", "The gap depends on the order: in r²SCAN+rVV10 and on the same k-points, another state, with opposed spins and no net moment, has a gap that is 0.09 eV wider."]}, "run_times": {"this_property": ["Our DFT code, r²SCAN+rVV10 single point with density of states (16 atoms, 4×4×4 k-mesh, 8×8×8 k-mesh for the density of states, spin-polarised): 5.8 min on 16 vCPUs (Intel Xeon)."]}}